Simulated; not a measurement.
{"formula": "Sc4CuAl12", "space_group": "Im-3m", "property": "optical response and colour of a metal", "method": {"name": "r²SCAN", "program": "dft", "known_error": "In our tests on 21 metals, its reflectance near 633 nm missed the measured one by 4 percentage points in the median, but by 19 to 28 in copper, TiN and AuAl₂, and in an earlier test by 38 in VN."}, "notes": ["The spectrum is that of independent particles, without local fields or spin–orbit coupling. The free electrons' damping isn't calculated, but taken as 0.1 eV. The transitions between bands are smeared by 0.1 eV, and their lifetimes, which would smooth peaks and dips, are left out.", "A reflectance is a flat surface's at normal incidence, and the colour is that of its mirror reflection in daylight. They and ε are means over polarisations. The film is free-standing and has that mean ε, and the sunlight is AM1.5G. The sphere is far smaller than the wavelength, and a value for a range is a mean over photon energy. The dip is the lowest clear local minimum from 390 to 750 nm, and its place is only rough.", "The lowest plasmon is taken as the first energy at which ε₁ rises through zero with an ε₂ under 2, or under 5 if that zero is sharp. The strongest peak of energy loss can lie far higher. Over 8 eV ε₁ often grazes zero, so the plasmon can be many eV wide, and another zero could have counted. Its energy hasn't been tested against measurement."], "structure": {"cell": {"a": 8.331}, "sites": [["Sc", "8c", 0.25, 0.25, 0.25], ["Cu", "2a", 0, 0, 0], ["Al", "12d", 0.25, 0, 0.5], ["Al", "12e", 0.2875, 0, 0]], "relaxed_in": "r²SCAN", "starting_structure": "a calculated one from the Alexandria database"}, "values": {"unscreened_plasma_energy_of_free_electrons_eV": 3.52, "lowest_plasmon_eV": 15.44, "interband_onset_eV": null, "reflectance_percent": {"450 nm": 56, "550 nm": 63, "633 nm": 61, "650 nm": 61}, "permittivity_at_633_nm": {"ε1": -1.2, "ε2": 31}, "dip_in_reflectance": {"wavelength_nm": 440, "reflectance_percent": 56}, "interband_ε2": {"0.5 eV": 70, "0.75 eV": 63, "1 eV": 37, "1.25 eV": 27, "1.5 eV": 33, "2 eV": 31, "3 eV": 20, "5 eV": 9.9}, "plasmonic_quality_−ε1/ε2_at_633_nm": 0.04, "colour_CIELAB": {"L*": 83, "a*": -2, "b*": 4, "C*": 5}, "sunlight_absorbed_by_an_opaque_piece_percent": 37, "daylight_through_a_10_nm_film_percent": 15, "absorption_of_a_small_sphere_in_water_um2_per_um3": {"400 to 700 nm": 11, "700 to 1350 nm": 4.3}, "mean_interband_ε2_from_800_to_2500_nm": 44}, "ground_state": {"method": "r²SCAN", "program": "dft", "energy_above_hull_meV_per_atom": 57, "magnetic_order": "none"}, "notes_on_the_results": {"notes": ["The mean ε₁ first rises through zero at 1.21 eV, but with an ε₂ of 27 that is too damped to count as a plasmon. The lowest zero that is sharp, or has little loss, is the plasmon at 15.44 eV.", "The mean ε₂ of the transitions between bands is already over 1 at 0.3 eV, the lowest energy that is looked at, so no onset is given. A clear window, in which it stays under 1 just above the plasmon, is looked for only where the plasmon lies under 5 eV.", "The absorption of a small sphere of it in water has no strong, clear peak between 0.5 and 5 eV, but rises to 47 μm² per μm³ by 5 eV. The sphere's plasmon needs ε₁ near −3.5 and a small ε₂."]}, "run_times": {"this_property": ["r²SCAN single point with independent-particle optics (17 atoms, 6×6×6 k-mesh, 157 bands, k·p interpolation between the k-points): 66 s on 4 vCPUs (AMD EPYC)."]}}